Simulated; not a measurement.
{"material": "amorphous SiO₂/largely crystalline HfO₂ with an oxide layer of 75% Gd and 25% Sr", "family": "dipole layers between amorphous silica and largely crystalline hafnia", "design": {"dopant": "Sr", "codopant": "Gd", "share": 75}, "added_cations_1e14_per_cm2": {"Gd": 5.44, "Sr": 1.81}, "method": "Learned potentials made this structure. NEP89 quenched the two films, and PET-MAD relaxed them, and then, with every mass set to 25 u, melted the middle of the stack at 5000 K, held it at 3200 K for 4.5 ps, cooled it to 1400 K in 9 ps and then to 100 K, and relaxed it. r²SCAN in VASP at 420 eV (PAW, Γ point, dipole correction) then relaxed it for up to 12 steps, towards 0.12 eV/Å. Atoms tagged 0 stayed where the potentials put them, and those tagged 2 moved as one body. A threshold shift is the vacuum step of a blank, which is the same stack with a layer of HfO₂, less this stack's. The learned potential is poor for open 4f shells, so it melted Y in place of Gd, and only the DFT relaxation tells the two apart. There Gd is trivalent, with its 4f electrons held in the core, so their levels are left out of the gap. Our DFT code has no PAW file of Eu, Gd or Yb with 4f in the core, so VASP calculated these cells. The undoped ones are our DFT code's.", "check_against_measurements": "This method missed its check: for six elements, differences between mean shifts were 0.32 V off, where 0.25 was allowed and predicting no change gives 0.44. That supports a large change's direction, and not its size. The other quantities are unchecked. Measured with Gd alone, in other stacks: about −0.35 V from a cap of unknown dose, though +0.11 V without the gate's silicon overlayer (Caraveo-Frescas et al., Applied Physics Letters, 2012). Measured with Sr alone, in other stacks: the most negative of five caps of unknown dose (Kirsch et al., Applied Physics Letters, 2008), whose shifts were 0.25 to 0.6 V in size (Sivasubramani et al., VLSI Symposium 2007).", "limits": "There is no silicon channel, gate metal or fixed charge, and the layer was put at the interface by hand. The potentials have no explicit long-range electrostatics. PET-MAD's energies favour large dipoles more than r²SCAN's do, so it probably exaggerates differences between layers. The slab's free faces can set its gap. The melt's height is fixed by an assumed volume for each oxide, which the added thickness mostly repeats.", "note": "This is one small glass. Its step scatters from glass to glass by 0.6 to 1.2 V, depending on the layer, so only the mean of many is a prediction. A state's shares are of its weight inside VASP's PAW spheres, and another division would give other shares.", "zero_of_the_shifts": "The blank only adds HfO₂ to HfO₂, which should shift nothing, yet its vacuum step lies 0.26 ± 0.05 V from that of the stack with no layer, for an unknown cause. So the zero of these shifts is unsure by about that much, and those from the blank were mostly more negative than the measured ones.", "threshold_shift_of_all_cells_V": {"mean": -0.618, "standard_error": 0.074, "cells": 128, "mean_from_the_stack_with_no_layer": -0.353}, "r2SCAN": {"vacuum_step_hafnia_less_silica_eV": -1.746, "slab_gap_eV": 4.58, "highest_filled_state_shares": {"Si": 0.0, "O": 0.97, "Hf": 0.0, "Gd": 0.03, "Sr": 0.0}, "lowest_empty_state_shares": {"Si": 0.0, "O": 0.16, "Hf": 0.82, "Gd": 0.02, "Sr": 0.0}, "threshold_shift_V": -0.276, "largest_force_left_eV_per_angstrom": 0.141, "dopants": {"Gd": {"effective_coordination_number": 5.0, "oxygen_bond_angstrom": 2.276, "share_of_its_oxygens_on_Si": 0.78, "share_of_its_oxygens_on_Hf": 0.3}, "Sr": {"effective_coordination_number": 5.19, "oxygen_bond_angstrom": 2.525, "share_of_its_oxygens_on_Si": 0.55, "share_of_its_oxygens_on_Hf": 0.55}}, "Si_O_Si_bridges": 40, "oxygens_on_one_Si": 16, "O_O_bonds": 0}, "structure_from_the_learned_potentials": {"cell_angstrom": [10.5, 10.5, 29.0], "elements": "Si O Si O Si O Si Si O O O Si O Si O O O Si O O O O Si O Si O O O O Si O O O O O O Si Si Si Si Si O O O O O Si O O O O O O O O O Si O O O Si Si O O O Si O Si O O Si Si O O Hf Hf O O Hf O Hf O O O O Hf Hf O Hf O Hf O O Hf O O O O O Hf O Hf O O O O Hf O O O O Hf O O Hf O O Hf Hf O O Hf O Hf Hf O Hf O O O Hf O O O Hf O O O O O O Hf Hf O O Gd Gd Gd O O O O O O Gd Sr O O O Sr Gd O Gd", "tags": "0101000011111101111111011001100100101110100001111000001000010100110100101212211221211221122211122111212111112212111122111222121212212212221212221111111111111111111", "positions_angstrom": [[3.743, 9.258, 7.261], [5.432, 2.621, 11.101], [0.996, 9.025, 6.419], [3.139, 3.828, 10.182], [5.669, 6.847, 7.427], [3.729, 0.395, 7.474], [1.188, 6.043, 6.1], [9.689, 3.949, 5.868], [1.45, 10.25, 10.148], [3.788, 0.695, 14.715], [10.028, 5.103, 16.175], [8.684, 1.36, 9.384], [3.963, 8.934, 13.632], [1.64, 3.891, 10.797], [6.398, 7.084, 8.852], [8.157, 7.462, 10.926], [1.892, 4.725, 12.243], [5.722, 3.048, 12.621], [0.513, 4.569, 9.839], [8.747, 0.188, 10.537], [5.705, 4.72, 16.328], [1.217, 2.335, 11.163], [3.985, 4.706, 6.221], [8.837, 1.305, 12.918], [2.042, 0.884, 11.096], [5.349, 4.508, 5.295], [6.988, 3.467, 7.129], [6.998, 9.937, 12.649], [1.62, 9.552, 14.774], [10.188, 5.199, 8.534], [9.614, 4.097, 7.496], [9.585, 9.317, 12.801], [8.946, 6.193, 8.819], [3.477, 3.138, 6.46], [10.284, 6.451, 14.029], [4.702, 2.614, 8.541], [3.011, 4.616, 13.56], [8.155, 4.055, 11.206], [4.202, 2.594, 10.05], [4.295, 1.884, 7.157], [7.859, 1.718, 14.156], [2.595, 9.152, 6.112], [4.532, 5.652, 7.472], [8.241, 4.316, 5.163], [0.747, 9.041, 8.03], [1.126, 7.716, 10.377], [9.537, 6.563, 15.505], [9.426, 4.738, 11.97], [7.255, 5.038, 10.288], [8.18, 1.117, 6.125], [0.695, 7.567, 5.753], [9.844, 1.242, 8.134], [0.072, 10.287, 5.931], [0.232, 5.026, 5.282], [2.194, 0.358, 12.609], [2.716, 5.594, 5.696], [6.854, 4.629, 5.978], [5.634, 1.477, 6.344], [7.288, 1.22, 8.536], [3.47, 1.221, 10.435], [9.772, 1.103, 6.483], [8.47, 10.331, 12.134], [5.046, 8.304, 6.924], [3.22, 8.6, 8.654], [7.111, 3.862, 12.491], [7.638, 6.526, 9.743], [6.85, 6.189, 6.487], [1.678, 8.82, 9.348], [0.929, 5.877, 7.711], [10.278, 2.436, 5.684], [2.874, 10.099, 13.891], [7.044, 1.832, 7.04], [4.384, 3.781, 13.173], [2.952, 3.045, 21.824], [5.342, 1.285, 18.643], [1.703, 6.537, 23.411], [5.806, 4.791, 23.834], [1.99, 3.821, 14.541], [2.647, 9.986, 19.664], [0.556, 4.788, 23.837], [1.703, 3.039, 23.41], [1.575, 1.254, 19.773], [8.201, 3.038, 21.825], [9.328, 1.325, 20.052], [8.522, 3.082, 14.749], [9.615, 8.287, 22.306], [6.953, 3.039, 23.411], [9.307, 8.317, 20.156], [2.633, 3.045, 19.695], [0.558, 8.288, 23.831], [4.365, 8.291, 22.306], [5.48, 10.041, 22.021], [3.938, 6.532, 18.019], [5.282, 4.814, 18.389], [1.229, 3.092, 18.107], [0.558, 1.29, 23.834], [8.2, 6.542, 21.824], [6.787, 1.306, 20.056], [1.55, 4.831, 19.904], [5.36, 8.365, 18.299], [2.999, 4.793, 23.783], [7.832, 6.556, 19.734], [0.229, 6.536, 22.021], [4.072, 1.312, 20.204], [9.252, 9.998, 18.132], [1.513, 8.242, 19.936], [7.925, 10.059, 19.682], [6.491, 10.146, 18.144], [0.231, 3.04, 22.02], [2.949, 10.038, 21.823], [9.209, 6.483, 18.299], [9.616, 4.787, 22.307], [4.065, 4.793, 20.091], [9.356, 4.726, 20.172], [0.078, 1.199, 18.291], [1.247, 9.893, 18.076], [8.25, 1.293, 23.782], [1.702, 10.038, 23.408], [10.495, 8.253, 18.489], [10.066, 7.962, 16.194], [6.456, 6.551, 18.151], [9.616, 1.29, 22.307], [5.807, 1.289, 23.836], [6.951, 6.54, 23.409], [7.953, 3.028, 19.735], [3.0, 8.289, 23.781], [2.69, 6.56, 19.651], [3.0, 1.291, 23.776], [7.921, 6.305, 15.352], [8.247, 4.79, 23.779], [4.365, 4.791, 22.307], [9.168, 3.212, 18.082], [8.251, 8.29, 23.783], [8.2, 10.041, 21.825], [0.08, 4.831, 18.474], [5.479, 3.04, 22.022], [2.95, 6.54, 21.824], [5.808, 8.292, 23.833], [3.986, 2.938, 18.14], [0.227, 10.038, 22.021], [4.082, 8.277, 20.037], [4.368, 1.289, 22.305], [6.954, 10.04, 23.412], [5.479, 6.542, 22.019], [1.259, 6.581, 18.029], [10.378, 4.205, 13.882], [7.866, 4.142, 16.501], [10.006, 10.032, 15.179], [8.613, 2.772, 10.268], [3.563, 5.96, 14.269], [6.562, 2.953, 18.083], [3.998, 10.162, 18.161], [0.204, 1.232, 16.278], [6.79, 8.336, 19.854], [5.669, 6.454, 15.162], [2.532, 2.146, 16.15], [7.8, 0.485, 15.196], [6.234, 1.922, 13.733], [6.788, 4.755, 19.845], [2.46, 7.536, 15.886], [5.704, 10.062, 14.425], [5.299, 8.31, 16.144], [10.062, 7.343, 11.823]]}, "structure_after_r2SCAN": {"cell_angstrom": [10.5, 10.5, 29.0], "elements": "Si O Si O Si O Si Si O O O Si O Si O O O Si O O O O Si O Si O O O O Si O O O O O O Si Si Si Si Si O O O O O Si O O O O O O O O O Si O O O Si Si O O O Si O Si O O Si Si O O Hf Hf O O Hf O Hf O O O O Hf Hf O Hf O Hf O O Hf O O O O O Hf O Hf O O O O Hf O O O O Hf O O Hf O O Hf Hf O O Hf O Hf Hf O Hf O O O Hf O O O Hf O O O O O O Hf Hf O O Gd Gd Gd O O O O O O Gd Sr O O O Sr Gd O Gd", "tags": "0101000011111101111111011001100100101110100001111000001000010100110100101212211221211221122211122111212111112212111122111222121212212212221212221111111111111111111", "positions_angstrom": [[3.743, 9.258, 7.261], [5.44, 2.549, 11.014], [0.996, 9.025, 6.419], [3.106, 3.783, 10.141], [5.669, 6.847, 7.427], [3.729, 0.395, 7.474], [1.188, 6.043, 6.1], [9.689, 3.949, 5.868], [1.418, 10.177, 10.132], [3.832, 0.612, 14.472], [9.934, 5.043, 15.905], [8.689, 1.324, 9.361], [3.894, 8.857, 13.32], [1.597, 3.826, 10.718], [6.398, 7.084, 8.852], [8.063, 7.333, 10.98], [1.812, 4.599, 12.175], [5.689, 2.98, 12.529], [0.481, 4.565, 9.822], [8.797, 0.091, 10.426], [5.552, 4.788, 15.904], [1.127, 2.282, 11.027], [3.985, 4.706, 6.221], [8.875, 1.146, 12.829], [1.972, 0.855, 11.027], [5.349, 4.508, 5.295], [6.988, 3.467, 7.129], [7.02, 9.82, 12.466], [1.652, 9.522, 14.667], [10.188, 5.199, 8.534], [9.614, 4.097, 7.496], [9.612, 9.176, 12.647], [8.946, 6.193, 8.819], [3.477, 3.138, 6.46], [10.434, 6.355, 13.855], [4.702, 2.614, 8.541], [2.969, 4.506, 13.425], [8.088, 4.008, 11.148], [4.173, 2.552, 10.026], [4.295, 1.884, 7.157], [7.843, 1.602, 14.012], [2.595, 9.152, 6.112], [4.532, 5.652, 7.472], [8.241, 4.316, 5.163], [0.747, 9.041, 8.03], [1.18, 7.608, 10.3], [9.51, 6.51, 15.21], [9.357, 4.692, 11.901], [7.219, 4.942, 10.152], [8.18, 1.117, 6.125], [0.695, 7.567, 5.753], [9.844, 1.242, 8.134], [0.072, 10.287, 5.931], [0.232, 5.026, 5.282], [2.07, 0.401, 12.56], [2.716, 5.594, 5.696], [6.854, 4.629, 5.978], [5.634, 1.477, 6.344], [7.288, 1.22, 8.536], [3.419, 1.193, 10.409], [9.772, 1.103, 6.483], [8.501, 10.195, 11.992], [5.046, 8.304, 6.924], [3.22, 8.6, 8.654], [7.007, 3.904, 12.421], [7.604, 6.467, 9.725], [6.85, 6.189, 6.487], [1.686, 8.77, 9.327], [0.929, 5.877, 7.711], [10.278, 2.436, 5.684], [2.858, 10.027, 13.702], [7.044, 1.832, 7.04], [4.314, 3.636, 13.067], [2.757, 3.034, 21.367], [5.186, 1.275, 18.22], [1.508, 6.526, 22.953], [5.611, 4.781, 23.377], [2.007, 3.766, 14.492], [2.481, 9.989, 19.212], [0.362, 4.777, 23.379], [1.509, 3.028, 22.953], [1.416, 1.257, 19.329], [8.006, 3.028, 21.367], [9.147, 1.302, 19.637], [8.452, 3.0, 14.545], [9.42, 8.276, 21.849], [6.758, 3.029, 22.954], [9.127, 8.308, 19.718], [2.474, 3.052, 19.268], [0.364, 8.277, 23.373], [4.171, 8.28, 21.849], [5.285, 10.03, 21.563], [3.766, 6.515, 17.606], [5.095, 4.82, 17.95], [1.074, 3.102, 17.728], [0.363, 1.279, 23.376], [8.005, 6.532, 21.366], [6.619, 1.282, 19.615], [1.393, 4.823, 19.526], [5.218, 8.341, 17.885], [2.804, 4.782, 23.325], [7.662, 6.541, 19.297], [0.034, 6.525, 21.563], [3.901, 1.295, 19.761], [9.103, 9.992, 17.698], [1.359, 8.247, 19.508], [7.761, 10.045, 19.224], [6.322, 10.134, 17.706], [0.036, 3.029, 21.563], [2.755, 10.028, 21.365], [9.038, 6.454, 17.884], [9.421, 4.777, 21.85], [3.898, 4.795, 19.656], [9.164, 4.717, 19.752], [-0.105, 1.238, 17.908], [1.067, 9.906, 17.665], [8.055, 1.282, 23.325], [1.507, 10.027, 22.95], [10.348, 8.248, 18.096], [10.009, 7.906, 15.903], [6.285, 6.54, 17.762], [9.421, 1.279, 21.849], [5.613, 1.279, 23.378], [6.757, 6.53, 22.952], [7.76, 3.004, 19.31], [2.805, 8.279, 23.324], [2.52, 6.552, 19.232], [2.805, 1.28, 23.318], [7.914, 6.304, 14.944], [8.052, 4.78, 23.322], [4.171, 4.78, 21.85], [9.026, 3.157, 17.72], [8.056, 8.279, 23.325], [8.005, 10.03, 21.368], [-0.069, 4.806, 18.109], [5.284, 3.029, 21.564], [2.756, 6.529, 21.366], [5.614, 8.282, 23.376], [3.835, 2.941, 17.736], [0.032, 10.028, 21.563], [3.912, 8.276, 19.593], [4.173, 1.279, 21.847], [6.759, 10.029, 22.954], [5.284, 6.531, 21.562], [1.092, 6.545, 17.672], [10.384, 4.016, 13.778], [7.708, 4.197, 16.174], [9.961, 9.978, 14.927], [8.585, 2.692, 10.296], [3.505, 5.933, 13.917], [6.385, 2.934, 17.654], [3.826, 10.181, 17.71], [0.07, 1.313, 15.902], [6.633, 8.334, 19.408], [5.623, 6.458, 14.59], [2.447, 1.874, 15.897], [7.745, 0.382, 15.047], [6.242, 1.824, 13.56], [6.62, 4.731, 19.373], [2.29, 7.336, 15.516], [5.693, 9.959, 14.23], [5.27, 8.225, 15.775], [10.081, 7.144, 11.692]]}, "run_times": ["melt and quench of 2 cells with the learned potential PET-MAD, 64 runs (163 atoms): 2,127 to 6,183 s each on 4 vCPUs (AMD EPYC, Intel Xeon).", "r²SCAN relaxation in VASP, 128 runs (163 atoms): 764 to 6,133 s each on 16 vCPUs (AMD EPYC, Intel Xeon).", "HSE06 single point in VASP, 4 runs (163 atoms): 1,410 to 1,821 s each on 16 vCPUs (AMD EPYC, Intel Xeon)."]}